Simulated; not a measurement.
{"formula": "Sr3AcSb2N", "space_group": "Immm", "property": "spin–orbit splittings at the band edges", "method": {"name": "r²SCAN with spin–orbit coupling", "program": "dft", "known_error": "In our tests on 11 semiconductors with no atom heavier than tellurium, r²SCAN's split-off energies were typically 5% under the measured ones (in Carrier and Wei, arXiv:cond-mat/0403409), while its gaps are usually too narrow, and its spin splittings have had only one test against measurement (Sakano et al., arXiv:1205.3005)."}, "notes": ["The bands, and so the gap, were made self-consistent with spin–orbit coupling, with no atom moved.", "The crystal has an inversion, which with time reversal keeps every level twofold, so no band's spins are split.", "Coordinates of k are in the reciprocal axes of the conventional cell.", "The remaining notes are on the crystal's structure and ground state.", "Without spin–orbit coupling, a narrow gap in r²SCAN+rVV10 of a compound of Sb, Te, Hg or Tl can be too wide as well as too narrow."], "values": {"r²SCAN_gap_without_the_coupling_eV": 0.55, "r²SCAN_gap_with_the_coupling_eV": 0.54, "valence_top_at": "Γ", "conduction_bottom_at": "zone-boundary point k = (0, 0, 1)", "valence_spin_splitting_meV": 0, "valence_spin_splitting_coefficient_α_eV_Å": 0, "conduction_spin_splitting_meV": 0, "conduction_spin_splitting_coefficient_α_eV_Å": 0}, "structure": {"cell": {"a": 5.106, "b": 5.108, "c": 17.133}, "sites": [["Sr", "2a", 0, 0, 0], ["Sr", "4j", 0.5, 0, 0.3334], ["Ac", "2c", 0.5, 0.5, 0], ["Sb", "4j", 0.5, 0, 0.1385], ["N", "2d", 0.5, 0, 0.5]], "relaxed_in": "r²SCAN+rVV10", "starting_structure": "a calculated one from the Alexandria database"}, "ground_state": {"method": "r²SCAN+rVV10", "program": "dft", "energy_above_hull_meV_per_atom": 0, "magnetic_order": "none"}, "notes_on_the_results": {"notes": ["Without the coupling, neither edge is a threefold level that lies clear of the other bands, so no split-off energy is given."]}, "run_times": {"this_property": ["r²SCAN single point, 2 runs (7 atoms): 12 s (48 k-points) and 19 s (200 k-points) on 4 vCPUs (Intel Xeon).", "r²SCAN single point with band energies, 2 runs (7 atoms, 96 k-points): 16 s (bands at 8 k-points) and 38 s (bands at 98 k-points) on 4 vCPUs (Intel Xeon).", "r²SCAN+SOC single point with band energies (7 atoms, 64 k-points, with a search for the band edges over many further k-points): 71 s on 16 vCPUs (AMD EPYC).", "Together these used 25 vCPU-minutes."]}}